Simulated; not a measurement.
{"title": "On GaN(0001), with three F for every four top Ga atoms, one Ga atom takes 3 Cl in exchange for the surface's halide", "sort": "ligand exchange", "process": "A model of a step in thermal atomic layer etching. Materials and reagents are varied systematically, so this pair needn't be a known or workable etch.", "surface": "GaN(0001), with three F for every four top Ga atoms. The reacting atom is one of the top Ga atoms, chosen for its bonds to F. It starts with 3 N and 3 F as neighbours, of which no F is terminal.", "notation": "Each energy is that of its equation's right side less the left, so it's negative where energy is released. What isn't in square brackets is a gas.", "series": [{"series": "On fluorides and fluorinated surfaces, a metal atom takes 3 Cl in exchange for the surface's halide", "what_changes": "the surface", "here": "GaN(0001), with three F for every four top Ga atoms"}, {"series": "On GaN(0001), with three F for every four top Ga atoms, one Ga atom takes 3 of an anionic ligand in exchange for the surface's halide", "what_changes": "the ligand", "here": "Cl"}, {"series": "On GaN(0001), with three F for every four top Ga atoms, one Ga atom takes one Cl after another", "what_changes": "their number", "here": 3}, {"series": "On fluorides and fluorinated surfaces, a metal atom takes as many Cl as its valence", "what_changes": "the surface", "here": "GaN(0001), with three F for every four top Ga atoms"}], "method": {"slab": "The slab was cut from the bulk crystal, with 4 bilayers, and H on three in four of the back's N atoms, which fills its bands. The lowest 2 bilayers and those H are held. A search with a learned potential then led to a lower form of its top, which DFT confirmed and relaxed. For this record DFT relaxed all but the 76 held atoms of the slab's 152 (Ga₆₄N₆₄H₁₂F₁₂), in a periodic cell of 12.71 by 12.71 Å at 120° (1.40 nm²) that is 30 Å high.", "dft": "Plane-wave PAW DFT in our DFT code, with a cutoff of 570 eV (around which the plane waves fade out), the Γ point alone, Gaussian smearing of 0.02 eV and a dipole correction. Each gas is one molecule in a box, at the same cutoff. Structures were converged on r²SCAN+rVV10's own forces, to 0.03 eV/Å unless a doubt says otherwise, by our optimiser, in which a learned potential only chooses the next point. Each energy is then a single point with a search for lower electronic states, magnetic ones included. The values in HSE06-D3(BJ), rev-vdW-DF2, RPBE and ωB97M-V are such single points on r²SCAN+rVV10's structures, and not those methods' own minima or saddles. RPBE has no dispersion term, so can put a state that dispersion binds, as it does a large adsorbed molecule, far too high.", "search": "Each changed surface was searched with the potential PET-MAD-S 1.6, learned from r²SCAN without spin, with D3(BJ) added, in 432 relaxations from random starts, short hot dynamics, ligands placed anew and hops of anions. Only forms in which every ligand is whole and bonded to the reacting atom, and no other metal atom has moved by over 1.6 Å, were counted. Those counts include a deeper search, from new starts and with more moves of anions, for the surface with 2 Cl on its Ga atom and 2 F fewer and the surface with 3 Cl on its Ga atom and 3 F fewer. Molecules' shapes and spins were searched with the learned potential OrbMol-v2. DFT relaxed the lowest one or few of each, and its own lowest is given. A lower form may exist."}, "known_errors": ["This sort missed our check against the temperatures at which chlorosilanes and TiCl₄ begin to etch fluoride powders, which tests only an order. Over 17 cases, the energy of an atom's whole removal from one flat face in r²SCAN+rVV10 put 28 of 38 like pairs (74%) in the measured order, where the mark was 75% and chance gives 50%. Those cases rest on seven slabs, and no other ligand or sort of surface was tested.", "A search with twice the effort and another seed led DFT to a form of one of the changed surfaces over 0.1 eV lower in 11 of 46 repeated cases (by up to 1.33 eV). Those repeats were made without any deeper search. On halides, slabs with 1.5 to 2.1 times the atoms changed 12 cases' energies by 0.076 eV on average (2.1% of their mean size), and by at most 0.22. VASP, on the same structures and where it found the same total moments, changed 26 cases' energies by 0.035 eV on average (1.3% of their mean size), and by at most 0.18. A finer k-mesh changed 24 cases' energies by 0.007 eV on average (0.2% of their mean size), and by at most 0.08.", "With two or more ligands on the atom, one search alone can miss a far lower form. ", "Molecules and crystals passed our check of the changes between like cases, against measured or tabulated enthalpies, which include the vibrations that these energies lack. r²SCAN+rVV10's mean errors, with their shares of the enthalpies' mean size, were 0.17 eV (5%) for 19 sublimations of halides, 0.10 eV (9%) for 13 gaseous dimers and adducts, 0.31 eV (33%) for 9 gas reactions that each exchange two to four F for Cl (half of it from InF₃ alone) and 0.33 eV (35%) for 4 reactions that form gaseous acetylacetonates. In the first two groups its values mostly lie above the enthalpies. On r²SCAN+rVV10's structures the four shares were 4, 8, 50 and 52% in HSE06-D3(BJ); 11, 10, 39 and 46% in rev-vdW-DF2; 43, 42, 41 and 53% in RPBE; 4, 5, 35 and 24% in ωB97M-V.", "Energies are electronic ones, extrapolated to no smearing, with no zero-point, thermal or entropy terms and no spin–orbit coupling. They hold for this slab and coverage, and the slab's size wasn't varied for this case.", "These are differences between minima. No barrier was calculated, nor any decomposition of the ligands, and each gas is the one written molecule, though some would condense or form larger ones."], "doubts": ["The slab is undoped, so the field of the crystal's spontaneous polarisation isn't screened by carriers."], "values": [{"quantity": "energy to take up the last ligand from its acid", "definition": "[the surface with 2 Cl on its Ga atom and 2 F fewer] + HCl → [the surface with 3 Cl on its Ga atom and 3 F fewer] + HF", "eV": {"r²SCAN+rVV10": -0.32, "HSE06-D3(BJ)": -0.53, "rev-vdW-DF2": -0.35, "RPBE": -0.18, "ωB97M-V": -0.36}, "agreement": "The 4 methods with dispersion agree on the sign, and span 0.21 eV, or 66% of r²SCAN+rVV10's value. RPBE, without dispersion, has the same sign as r²SCAN+rVV10."}, {"quantity": "energy to take up the last ligand from another reagent", "definition": "[the surface with 2 Cl on its Ga atom and 2 F fewer] + SiCl₄ → [the surface with 3 Cl on its Ga atom and 3 F fewer] + SiFCl₃", "eV": {"r²SCAN+rVV10": -0.86, "HSE06-D3(BJ)": -0.96, "rev-vdW-DF2": -0.83, "RPBE": -0.64, "ωB97M-V": -0.88}, "agreement": "The 4 methods with dispersion agree on the sign, and span 0.13 eV, or 15% of r²SCAN+rVV10's value. RPBE, without dispersion, has the same sign as r²SCAN+rVV10."}], "notes": ["With 2 Cl, a ligand is mainly bonded to a neighbouring Ga atom.", "In the search for the surface with 3 Cl on its Ga atom and 3 F fewer, the learned potential met a form 0.11 eV below its own lowest, in which a ligand was no longer bonded to the reacting atom, and which DFT didn't calculate. That form was passed over, so the state may be metastable.", "With 3 Cl, a ligand is mainly bonded to a neighbouring Ga atom."], "states": {"about": "All of these are r²SCAN+rVV10's, unless a key names another method. An atom's number is its place in the cell, and a bonded neighbour is any atom within about 1.3 times the sum of the covalent radii. A slab's gap and edges are those of the whole thin slab at its k-points, surface states and underside included, so they aren't the material's own. The dipole is the whole cell's, and is positive where its positive end is on top. Numbers differ from state to state. Positions are those of the reacting atom, its ligands and their bonded neighbours, or of the atoms around a vacancy, with the vacuum along +z.", "each": [{"state": "the starting surface", "formula": "Ga₆₄N₆₄H₁₂F₁₂", "bonded_neighbours_Å": {"Ga127": "N107 1.98, N111 1.98, N100 1.99, F144 2.08, F147 2.12, F151 2.23"}, "bonds_that_tie_it_to_the_surface_Å": {"Ga127": [1.98, 1.98, 1.99, 2.08, 2.12, 2.23]}, "bader_charges_e": {"Ga127": 1.9}, "gap_eV": {"r²SCAN+rVV10": 2.46, "HSE06-D3(BJ)": 3.31}, "band_edges_from_the_vacuum_eV": {"r²SCAN+rVV10": {"highest_filled": -8.17, "lowest_empty": -5.71}, "HSE06-D3(BJ)": {"highest_filled": -8.77, "lowest_empty": -5.46}}, "dipole_e_Å": -3.0, "positions_Å": "N100 4.76 9.99 14.63; N107 3.06 7.34 14.71; N111 1.66 10.11 14.63; Ga127 3.17 9.15 15.49; F144 3.44 10.85 16.66; F147 4.53 8.06 16.69; F151 1.40 8.51 16.68"}, {"state": "the surface with 2 Cl on its Ga atom and 2 F fewer", "formula": "Ga₆₄N₆₄H₁₂Cl₂F₁₀", "other_starts_relaxed_by_dft_lie_higher_by_eV": [0.0, 0.03, 0.03], "bonded_neighbours_Å": {"Ga127": "N111 1.94, N100 1.94, N107 1.97, F144 1.99"}, "bonds_that_tie_it_to_the_surface_Å": {"Ga127": [1.94, 1.94, 1.97, 1.99]}, "ligands'_bonds_to_metal_atoms_Å": ["Cl: Cl151–Ga116 2.47, Cl151–Ga123 2.43, Cl151–Ga127 2.88", "Cl: Cl152–Ga115 2.33, Cl152–Ga117 2.68, Cl152–Ga127 2.83"], "rise_from_its_starting_place_Å": -0.09, "bader_charges_e": {"Ga127": 1.79, "Cl151": -0.57, "Cl152": -0.59, "sum over the ligands": -1.16}, "gap_eV": {"r²SCAN+rVV10": 2.51, "HSE06-D3(BJ)": 3.35}, "dipole_e_Å": -2.98}, {"state": "the surface with 3 Cl on its Ga atom and 3 F fewer", "formula": "Ga₆₄N₆₄H₁₂Cl₃F₉", "other_starts_relaxed_by_dft_lie_higher_by_eV": [0.0, 0.0], "bonded_neighbours_Å": {"Ga127": "N107 1.93, N111 1.94, N100 1.94, Cl151 2.76, Cl152 2.78, Cl150 2.80"}, "bonds_that_tie_it_to_the_surface_Å": {"Ga127": [1.93, 1.94, 1.94]}, "ligands'_bonds_to_metal_atoms_Å": ["Cl: Cl150–Ga115 2.34, Cl150–Ga117 2.70, Cl150–Ga127 2.80", "Cl: Cl151–Ga120 2.39, Cl151–Ga121 2.61, Cl151–Ga127 2.76", "Cl: Cl152–Ga116 2.60, Cl152–Ga123 2.39, Cl152–Ga127 2.78"], "rise_from_its_starting_place_Å": -0.11, "bader_charges_e": {"Ga127": 1.7, "Cl150": -0.59, "Cl151": -0.58, "Cl152": -0.58, "sum over the ligands": -1.76}, "gap_eV": {"r²SCAN+rVV10": 2.53, "HSE06-D3(BJ)": 3.36}, "band_edges_from_the_vacuum_eV": {"r²SCAN+rVV10": {"highest_filled": -8.16, "lowest_empty": -5.63}, "HSE06-D3(BJ)": {"highest_filled": -8.78, "lowest_empty": -5.41}}, "dipole_e_Å": -2.97, "positions_Å": "N100 4.75 10.06 14.70; N107 3.13 7.35 14.75; N111 1.61 10.10 14.69; Ga115 0.08 9.15 15.34; Ga116 6.35 9.24 15.39; Ga117 1.57 6.36 15.46; Ga120 4.65 11.88 15.34; Ga121 1.53 11.89 15.37; Ga123 4.76 6.53 15.36; Ga127 3.16 9.17 15.38; Cl150 1.22 8.36 17.23; Cl151 3.28 11.25 17.19; Cl152 4.92 8.04 17.21"}, {"state": "HCl", "formula": "HCl", "bonded_neighbours_Å": {"H1": "Cl2 1.28"}, "bader_charges_e": {"H1": 0.29, "Cl2": -0.29}}, {"state": "HF", "formula": "HF", "bonded_neighbours_Å": {"H1": "F2 0.92"}, "bader_charges_e": {"H1": 0.72, "F2": -0.72}}, {"state": "SiCl₄", "formula": "SiCl₄", "bonded_neighbours_Å": {"Si1": "Cl3 2.02, Cl2 2.02, Cl5 2.02, Cl4 2.02"}, "bader_charges_e": {"Si1": 3.03, "Cl5": -0.76}}, {"state": "SiFCl₃", "formula": "SiCl₃F", "bonded_neighbours_Å": {"Si1": "F2 1.57, Cl3 2.01, Cl4 2.01, Cl5 2.01"}, "bader_charges_e": {"Si1": 3.14, "F2": -0.86, "Cl5": -0.76}}]}, "run_times": ["r²SCAN+rVV10 relaxation in our DFT code, with the learned potential PET-MAD choosing the steps, 9 runs (152 atoms): 84 to 265 s each on 16 vCPUs (AMD EPYC, Intel Xeon).", "r²SCAN+rVV10 single point in our DFT code, with a search for lower electronic states, 9 runs (152 atoms): 74 to 284 s each on 16 vCPUs (AMD EPYC, AMD EPYC 9R45, Intel Xeon).", "search for low forms with the learned potential PET-MAD and D3(BJ), 6 runs (152 atoms): 1,244 to 3,338 s each on 16 vCPUs (AMD EPYC, Intel Xeon).", "rev-vdW-DF2 single point in our DFT code, with a search for lower electronic states, 3 runs (152 atoms): 144 to 170 s each on 16 vCPUs (Intel Xeon).", "RPBE single point in our DFT code, with a search for lower electronic states, 3 runs (152 atoms): 44 to 164 s each on 16 vCPUs (AMD EPYC, Intel Xeon).", "HSE06-D3(BJ) single point in our DFT code, with a search for lower electronic states, 3 runs (152 atoms): 371 to 803 s each on 16 vCPUs (AMD EPYC, Intel Xeon).", "ωB97M-V single point in our DFT code, with a search for lower electronic states, 3 runs (152 atoms): 1,283 to 1,472 s each on 16 vCPUs (AMD EPYC, Intel Xeon).", "search for a molecule's low forms with the learned potential OrbMol-v2, 4 runs (2 to 5 atoms): 9 to 18 s each on 8 vCPUs (AMD EPYC).", "r²SCAN+rVV10 relaxation of a molecule in our DFT code, with the learned potential OrbMol-v2 choosing the steps, 4 runs (2 to 5 atoms): 12 to 17 s each on 16 vCPUs (AMD EPYC).", "r²SCAN+rVV10 single point of a molecule in our DFT code, with a search for lower electronic states, 4 runs (2 to 5 atoms): 31 to 37 s each on 8 vCPUs (AMD EPYC).", "rev-vdW-DF2 single point of a molecule in our DFT code, with a search for lower electronic states, 4 runs (2 to 5 atoms): 18 to 26 s each on 8 vCPUs (AMD EPYC).", "RPBE single point of a molecule in our DFT code, with a search for lower electronic states, 4 runs (2 to 5 atoms): 9 to 12 s each on 8 vCPUs (AMD EPYC).", "HSE06-D3(BJ) single point of a molecule in our DFT code, with a search for lower electronic states, 4 runs (2 to 5 atoms): 17 to 28 s each on 8 vCPUs (AMD EPYC).", "ωB97M-V single point of a molecule in our DFT code, with a search for lower electronic states, 4 runs (2 to 5 atoms): 60 to 99 s each on 8 vCPUs (AMD EPYC)."]}